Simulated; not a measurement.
{"formula": "ScAu3", "space_group": "Pmmn", "property": "optical response and colour of a metal", "method": {"name": "r²SCAN", "program": "dft", "known_error": "In our tests on 21 metals, its reflectance near 633 nm missed the measured one by 4 percentage points in the median, but by 19 to 28 in copper, TiN and AuAl₂, and in an earlier test by 38 in VN."}, "notes": ["The spectrum is that of independent particles, without local fields or spin–orbit coupling. The free electrons' damping isn't calculated, but taken as 0.1 eV. The transitions between bands are smeared by 0.1 eV, and their lifetimes, which would smooth peaks and dips, are left out.", "A reflectance is a flat surface's at normal incidence, and the colour is that of its mirror reflection in daylight. They and ε are means over polarisations. The film is free-standing and has that mean ε, and the sunlight is AM1.5G. The sphere is far smaller than the wavelength, and a value for a range is a mean over photon energy.", "r²SCAN puts the filled d bands of Au too high, so any transitions from them begin too low, in a true metal by some tenths of an eV.", "The lowest plasmon is taken as the first energy at which ε₁ rises through zero with an ε₂ under 2, or under 5 if that zero is sharp. The strongest peak of energy loss can lie far higher. Over 8 eV ε₁ often grazes zero, so the plasmon can be many eV wide, and another zero could have counted. Its energy hasn't been tested against measurement."], "caution": "The crystal's structure or ground state is in some doubt; see the notes after the results.", "structure": {"origin_choice": 2, "cell": {"a": 4.854, "b": 5.893, "c": 5.017}, "sites": [["Sc", "2a", 0.25, 0.25, 0.1545], ["Au", "2b", 0.25, 0.75, 0.1563], ["Au", "4e", 0.25, 0.502, 0.6619]], "relaxed_in": "r²SCAN", "starting_structure": "a calculated one from the Materials Cloud three-dimensional crystals database, as copied in the data set Massive Atomic Diversity"}, "values": {"unscreened_plasma_energy_of_free_electrons_eV": 4.87, "least_unscreened_plasma_energy_over_polarisations_eV": 3.98, "polarisation_of_plasmon_and_onset": "along b", "lowest_plasmon_eV": 11.08, "interband_onset_eV": null, "reflectance_percent": {"450 nm": 39, "550 nm": 50, "633 nm": 56, "650 nm": 56}, "permittivity_at_633_nm": {"ε1": -2.6, "ε2": 15}, "interband_ε2": {"0.5 eV": 71, "0.75 eV": 40, "1 eV": 26, "1.25 eV": 18, "1.5 eV": 19, "2 eV": 15, "3 eV": 11, "5 eV": 9.1}, "plasmonic_quality_−ε1/ε2_at_633_nm": 0.17, "colour_CIELAB": {"L*": 76, "a*": 1, "b*": 11, "C*": 11}, "sunlight_absorbed_by_an_opaque_piece_percent": 41, "daylight_through_a_10_nm_film_percent": 33, "width_of_hyperbolic_range_eV": 0.0, "absorption_of_a_small_sphere_in_water_um2_per_um3": {"400 to 700 nm": 20, "700 to 1350 nm": 6.0}, "mean_interband_ε2_from_800_to_2500_nm": 31}, "ground_state": {"method": "r²SCAN", "program": "dft", "energy_above_hull_meV_per_atom": 10, "magnetic_order": "none"}, "notes_on_the_results": {"notes": ["The free electrons' plasma energy is 4.87 eV (5.2 along a, 5.3 along b and 4.0 along c). The plasmon is given for light polarised along b, where the crystal conducts best. That polarisation's ε₁ first rises through zero at 2.84 eV, but with an ε₂ of 8.2 that is too damped to count as a plasmon. The lowest zero that is sharp, or has little loss, is the plasmon at 11.08 eV.", "Up to 8 eV, the mean ε₂ of the transitions between bands has a local peak of 15 at 3.8 eV. For light polarised along b, the ε₂ of the transitions between bands is already over 1 at 0.3 eV, the lowest energy that is looked at, so no onset is given. A clear window, in which it stays under 1 just above the plasmon, is looked for only where the plasmon lies under 5 eV.", "At 633 nm, by axis, ε is −1.1 + 13i along a, −9.9 + 11i along b and 3.3 + 22i along c. Depending on the polarisation, it reflects 48% along a, 67% along b and 53% along c, a contrast of 19 points.", "The absorption of a small sphere of it in water has no strong, clear peak between 0.5 and 5 eV, but rises to 57 μm² per μm³ by 5 eV. The sphere's plasmon needs ε₁ near −3.5 and a small ε₂.", "From 1.29 eV to 2.83 eV, ε₁ is negative for one polarisation and positive for another, and that is the widest of several such stretches. But to count as hyperbolic it has to be larger in size than ε₂ in both, and no such range is 0.05 eV wide. Within that stretch it comes nearest at 1.80 eV, where ε is −2.6 + 14i along a, −13 + 13i along b and 5.0 + 20i along c.", "The remaining notes are on the crystal's structure and ground state.", "Learned potentials relaxed some other structures of this formula and put them higher, and DFT didn't calculate them, so one may still be lower."]}, "run_times": {"this_property": ["r²SCAN single point with independent-particle optics (8 atoms, 420 k-points, 53 empty bands): 18 min on 4 vCPUs (AMD EPYC)."]}}